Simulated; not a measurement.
{"step": "MoOBr3* → MoBr3* + O*", "face": "Mo(321)", "about": "Part of a network of reactions for the thermal atomic layer deposition of Mo on itself. The slab was cut from the crystal at rev-vdW-DF2's lattice (a = 3.149 Å), and is 8.2 Å thick, with its lowest 45% of atoms held. It has narrow (110) terraces, between close-packed steps. In rev-vdW-DF2's tests of this slab with Cl, CO and an adatom, a finer k-mesh than the energies' moved an energy of adsorption by up to 0.02 eV (0.9%), a wider cell (where the site was the same) by 0.010 eV (0.5%), and more held layers by 0.007 eV (0.4%), where the percentages are of those energies' mean size.", "method": "Plane-wave PAW DFT in our DFT code. rev-vdW-DF2 made the structures and vibrations, from starts that learned potentials proposed, and r²SCAN+rVV10, optB88-vdW and RPBE are single points on those structures. optB88-vdW is close kin to rev-vdW-DF2, so their agreement shows little, and RPBE has no dispersion, so it binds large fragments too weakly. A star marks what is adsorbed. Each fragment is alone in its cell on a clean face, where a film that grows is crowded and rough. Energies are electronic, with no zero-point energy unless they say so. The slab is Mo66, with its lowest 30 atoms held, in a cell of 1.11 nm² by 25 Å, with a dipole correction. Its k-mesh is 2×2 shifted for structures and 3×3 for energies, which are extrapolated from a Gaussian smearing of 0.2 eV. Each energy had a search for lower electronic states. rev-vdW-DF2's also tested for a magnet, and the other methods have spin only where it found one. Wavenumbers are with the slab held still, so by the reduced mass the stretch of a bond to one of its atoms is too low, by up to about half where that atom is much the lighter. Reactants and products are each at their lowest found, and apart, from runs that aren't among those timed here. Atoms count as bonded within 1.22 times the sum of their covalent radii plus 0.1 Å, and hollows of different stacking aren't told apart.", "search": "The learned potential PET-MAD began 18 scans and 40 guesses with the bonds half made, and refined the lowest, which it also tried at 24 other places. Another learned potential climbed from 32 copies of the lowest tops. DFT tried 3 of the lowest paths, and a lower one may exist. Moves between sites and conformers are taken to be faster than the step. One calculator jumped between all these structures, which is the likely cause of any warning on its trajectory's energy.", "known_errors": ["Against 15 barriers of small molecules on Ru, Rh, Ir and NiAl, derived from measurements (three are those of functionals that match molecular beams, one of them RPBE), the mean absolute error was 0.41 eV (46% of the mean size) in rev-vdW-DF2, 0.50 (55%) in r²SCAN+rVV10, 0.35 (39%) in optB88-vdW and 0.16 (18%) in RPBE. On average rev-vdW-DF2 put the 7 from the gas 0.56 eV (77%) too low, the 5 splittings on the surface 0.29 eV (31%) too low and the 3 recombinations 0.28 eV (22%) too high. In rev-vdW-DF2, 29 differences between them of over 0.2 eV (0.87 on average) were 58% off, and 86% had the right sign. So rev-vdW-DF2 missed our pass mark (0.2 eV and 25%, with differences under 50% off and 85% right in sign). RPBE met it. Trends between faces are barely tested. No measured case had a halogen, a precursor or a large ligand, or was on Mo or a silicide.", "In all 26 whole reactions that were checked against tabulated enthalpies (of metal halides, carbonyls and RuO₄), all four methods put the way from the gaseous precursor to the film too far uphill, by a mean 1.6 to 1.9 eV a molecule (47% to 57% of the mean size). Their spread doesn't show this error, and how it's shared among the steps is unknown.", "A random 162 steps were searched again on PET-MAD alone, about three times as hard and from another seed. In rev-vdW-DF2 its top was over 0.1 eV lower (about 14% of a typical barrier) in 24, and that much higher in 11. Only 10 of the lower ones were converged saddles that lead to the products, and those were at most 0.5 eV lower.", "As a test of the program alone, VASP made r²SCAN+rVV10 single points on the same structures for 1099 steps of smaller fragments without spin. Its barriers differed from our DFT code's by a mean 0.004 eV (0.6% of their mean size), and by at most 0.03."], "outcome": "The top is a saddle that was converged on DFT's forces, with a negative curvature along its mode. DFT relaxations from its two sides gave the structures before and after it. Those could stop at 0.05 eV/Å, so either may be a shelf and no true minimum.", "top_above_the_reactants_eV": {"rev-vdW-DF2": 0.25, "r²SCAN+rVV10": 0.28, "optB88-vdW": 0.28, "RPBE": 0.29, "range": "0.04 eV, 15% of their mean size (0.03 eV without RPBE)"}, "reaction_energy_eV": {"rev-vdW-DF2": 0.55, "r²SCAN+rVV10": 0.58, "optB88-vdW": 0.51, "RPBE": 0.45, "range": "0.13 eV, 25% of their mean size (0.07 eV without RPBE)", "signs": "agree"}, "rates": {"about": "By transition-state theory, at kT/h over the highest in free energy of the top and the two sides, with no tunnelling, diffusion or count of equivalent paths. Where two fragments meet, a constant is per site, and is to be multiplied by both coverages. The adsorbate's atoms vibrate harmonically on a rigid slab, with imaginary modes and those under 50 cm⁻¹ raised to that, which understates the entropy of what is loosely bound.", "°C": [200, 300, 400], "backward": "In every method its free energy only falls, so it's at the theory's ceiling of kT/h, about 1e13 per s."}, "in_rev-vdW-DF2": {"apart": {"MoOBr3*": "Mo to 5 Mo; Br to 1 Mo; Br to 3 Mo; Br to 2 Mo; O to 2 Mo", "MoBr3*": "Mo to 4 Mo; Br to 2 Mo; Br to 3 Mo; Br to 1 Mo", "O*": "O to 3 Mo"}, "along_the_path": {"before": {"eV_against_the_top_on_the_structures_mesh": -0.17, "parting_Mo1–O5_Å": 2.09, "bonded": "Mo to 6 Mo; Br to 1 Mo; Br to 2 Mo; Br to 3 Mo; O to 3 Mo"}, "top": {"eV_against_the_top_on_the_structures_mesh": 0.0, "parting_Mo1–O5_Å": 2.46, "bonded": "Mo to 5 Mo; Br to 1 Mo; Br to 2 Mo; Br to 3 Mo; O to 3 Mo"}, "after": {"eV_against_the_top_on_the_structures_mesh": -0.75, "parting_Mo1–O5_Å": 3.45, "bonded": "Mo to 6 Mo; Br to 2 Mo (×2); Br to 3 Mo; O to 3 Mo"}}, "at_the_top": {"bonds_to_the_slab_Å": {"Mo1–Mo(s)": [2.41, 2.65, 2.72, 3.02, 3.02], "Br2–Mo(s)": [2.63], "Br3–Mo(s)": [2.68, 2.69], "Br4–Mo(s)": [2.69, 2.78, 2.8], "O5–Mo(s)": [2.08, 2.1, 2.17]}, "own_bonds_Å": {"Mo1–Br2": 2.57, "Mo1–Br3": 2.8, "Mo1–O5": 2.46}, "bader_charge_e": -2.09, "bader_charges_e": {"Mo1": 0.54, "Br2": -0.5, "Br3": -0.51, "Br4": -0.52, "O5": -1.1}, "work_function_eV": {"clean": 4.45, "with_it": 4.51}, "d_band_centre_of_the_bonded_atoms_when_clean_eV": -0.19, "largest_move_of_a_slab_atom_Å": 0.15, "wavenumbers_cm-1": "83i 38 62 68 72 81 115 132 144 156 175 225 252 303 443", "structure_Å": "Mo1 0.00 0.00 0.79; Br2 2.28 -0.37 1.93; Br3 -1.27 -1.93 2.38; Br4 -0.11 3.20 1.64; O5 -2.30 0.85 0.67; Mo(s) -0.23 -0.29 -1.59; Mo(s) 0.72 2.17 -0.69; Mo(s) 2.67 0.29 -0.59; Mo(s) -0.30 -2.92 0.09; Mo(s) -2.27 -1.12 0.02; Mo(s) -1.29 4.08 -0.73; Mo(s) 1.68 4.59 -0.01; Mo(s) -2.24 1.57 -1.36; Mo(s) -4.32 0.84 0.06"}}, "notes": ["Past the top further bonds part, to give MoBr2* + Br* + O*, so the path doesn't end at the equation's products, and any backward rate follows only from detailed balance. ", "In rev-vdW-DF2, r²SCAN+rVV10, optB88-vdW, RPBE the top lies below the reactants or the products, so the barrier is only the rise to the higher of those."], "run_times": ["a search for a fragment's poses with the learned potential PET-MAD (71 atoms): 385 s on 16 vCPUs (AMD EPYC).", "a search for a step's saddles with the learned potential PET-MAD (71 atoms): 760 s on 16 vCPUs (AMD EPYC).", "rev-vdW-DF2 search for a saddle and its ends in our DFT code, with the learned potential PET-MAD choosing the steps, 2 runs (71 atoms): 950 to 1,456 s each on 16 vCPUs (AMD EPYC, Intel Xeon).", "rev-vdW-DF2 relaxation of a slab in our DFT code (66 atoms): 29 s on 16 vCPUs (AMD EPYC).", "rev-vdW-DF2 single point on a slab in our DFT code, with a search for lower electronic states, 3 runs (66 to 71 atoms): 16 to 313 s each on 16 vCPUs (AMD EPYC).", "r²SCAN+rVV10 single point on a slab in our DFT code, with a search for lower electronic states, 2 runs (66 to 71 atoms): 117 to 146 s each on 16 vCPUs (AMD EPYC).", "optB88-vdW single point on a slab in our DFT code, with a search for lower electronic states, 2 runs (66 to 71 atoms): 36 to 87 s each on 16 vCPUs (AMD EPYC).", "RPBE single point on a slab in our DFT code, with a search for lower electronic states, 2 runs (66 to 71 atoms): 34 to 46 s each on 16 vCPUs (AMD EPYC).", "searches for saddles and their ends with a learned potential, and not DFT (71 atoms): 9 s on one shared H100.", "rev-vdW-DF2 force constants of an adsorbate by finite differences in our DFT code (71 atoms): 373 s on 16 vCPUs (AMD EPYC)."]}